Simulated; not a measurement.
{"property": "capture of carriers at a defect's level", "host": "zircon, ZrSiO₄", "formula": "ZrSiO4", "space_group": "I4_1/amd", "defect": "a vacancy of Si", "symbol": "v_Si", "level": "(-1/-2)", "method": "Every value is calculated by DFT, and not measured, in our plane-wave PAW DFT code. Each is under its method's name: the screened hybrid HSE06; DD-r²SCAN, which is r²SCAN with a share of 1/ε∞ = 0.257 of unscreened exact exchange; the middle-range hybrid HISS; or plain r²SCAN, whose gap is too narrow. The cell has 180 sites, on r²SCAN's lattice, with one mean-value k-point and smooth cutoffs centred on 510 eV (HSE06 and HISS) and 540 eV (DD-r²SCAN and r²SCAN). Each charge's start came from a search of many sites, shapes and spins in r²SCAN and HSE06, on an earlier build. HSE06 relaxed those starts. To find two states that a downhill path joins, one charge's structure is then given the other charge and relaxed. Each method relaxed both states at those spins, and followed each along the line through the minima, with closed shells kept unpolarised. Lower electronic states were searched for at both minima's structures, and not at the other points. The points take a looser SCF tolerance than the default, which moved a test's energy by under 0.2 meV. Where the carrier leaves its orbital on the defect, the difference of the two curves is extended as a straight line. Levels have Kumagai and Oba's correction (Phys. Rev. B 89, 195205), and count from that method's own band edges. The ions beyond the cell are added, as a second vibration that a point charge displaces, to the relaxation energies, Huang–Rhys factors, light, barriers and cross-sections. Cross-sections follow Alkauskas, Yan and Van de Walle (Phys. Rev. B 90, 075202), on each method's anharmonic curves. All take HSE06's electron–phonon coupling with the bands within 26 meV of the edge, uncorrected for the cell's charge, and a point charge's Sommerfeld factor at HSE06's harmonic mean mass. That analysis is by our own code. There is no spin–orbit coupling, dispersion term, vibrational entropy or narrowing of the gap by vibrations.", "lab_check": {"result": "This kind missed most of the marks that were set before it was compared with measurements. Only its levels passed. The figures are HSE06's, mostly for Si, Ge and GaN, and no gate oxide or silicon nitride was checked.", "levels": "Passed in HSE06 and DD-r²SCAN, and missed in the other two. 55 of 57 were found, and missed by 0.13 eV on average (10% of the gap), and by up to 0.67. DD-r²SCAN's missed by 0.13, HISS's by 0.18 and r²SCAN's by 0.28. Differences within a host missed by 0.14 eV, which is 90% of their mean size, though those over 0.2 eV had the right sign in 93% of pairs. The only three in oxides (Ga₂O₃ and ZnO) were all about 0.4 eV too shallow (34 to 71% of their depth). HSE06's gaps of GaN and AlN are 8% too narrow, and the other hybrids' 5 to 16% too wide. Oxides' gaps may be further off.", "relaxation_energies": "Missed. 20 were too large by 0.17 eV on average (53% of the measured mean), as an offset and not a factor, and the other hybrids' were larger still. In GaN about 0.07 eV of that comes from how the measured ones are defined. Changes within a host were good to 28%, and those over 0.1 eV had the right sign in 96% of pairs. Ten phonon energies were 37% too low, largely as they leave out the ions beyond the cell.", "light": "Missed. All 16 energies were too low, by 0.45 eV on average (17%; DD-r²SCAN's missed by 12% and HISS's by 11%) and by up to 1.3 in ZnO, though changes over 0.2 eV within a host all had the right sign. Ten widths in GaN were within 11% on average, but their order was unreliable.", "cross_sections": "Missed badly. 30 of 44 got a value. The 16 that release under three times their relaxation energy were off by a median factor of 10, and by up to 10⁵. The other 14 were off by a median factor of about 6,000, and by up to 10¹⁰ or more, nearly all too low, as were all 7 at attractive centres.", "barriers": "Missed. The cross-sections' own had a value for only 11, which missed by 0.02 eV on average, or as much as their size. Of the 16 classical barriers on the curves, 8 were under 0.1 eV, and the rest were 0.12 to 2.3 eV. So a high barrier or a small cross-section here doesn't show that the real capture is slow."}, "known_error": "A random sample, of 69 levels of 25 defects, was repeated in HSE06 in a cell about twice as large, at one k-point. In gaps over 2 eV the levels moved by 0.3% of the gap on average, the relaxation energies by 1.5% of their mean and the barriers by 5% of theirs. In narrower gaps those were 1.3%, 7% and 27%, the last mostly in a few cases. Cross-sections typically moved under twofold, but at worst by over 10⁵ (in Ge). By the later, fuller set of those repeats, about one in nine distances between the minima, and one in seven Huang–Rhys factors, moved by 10% or more. Searching 26 crossings in all coordinates changed their barriers by about 20% of their mean, and lowered 5 by over 0.1 eV. In a small cell, VASP's HSE06 repeated 172 sums of the two relaxation energies to 0.3% of their mean in the wider gaps, and to 0.5% in the narrower. In one more it ended in another electronic state, and was 55% higher. A barrier that rests on an extended curve is rough. Searching 61 defects again, with three times the random moves, found a lower state at 7 of their 183 stable charges (4%).", "definitions": "Q is the mass-weighted distance along the straight line from the higher charge's minimum (x = 0) to the lower's (x = 1). A charge's relaxation energy is its energy at the other's structure above its own minimum. Its phonon energy is from the cell's curvature along Q about that minimum, and its Huang–Rhys factor counts the phonons in its relaxation. A barrier on the curves is the least classical energy at which the two states meet, with the carrier at its band's edge. Tunnelling or a crossing off the line can make a real activation energy far lower, and a repulsive centre's field adds to it. Marcus's is (released − λ)²/4λ, for the mean relaxation energy λ, where the two are within twofold. A capture is inverted if it releases more than the final charge's relaxation energy. Light's energies are vertical ones, between the level and that band's edge. They're given where they lie in the gap and both charges keep the carrier on the defect, and don't show that it glows. A width is at half height, for a Gaussian. It takes one vibration along the line for all those in the cell, and so is narrower than they would give wherever soft and stiff ones both take part. A cross-section is for direct capture by many phonons alone, into one final structure, and is the coefficient over √(3kT/m), with the density-of-states mass. It leaves out capture through excited or hydrogen-like states, other vibrations, Auger capture and light, so a real one can be far larger. The carrier is taken to be in its band, though many oxides trap holes by themselves. A host's atom between the sites, with an empty site beside it, has sometimes just swung aside by about 1 Å, with its bonds whole. A small v is a vacancy.", "notes_with_values_in_HSE06_unless_they_name_another_method": ["Some of these results are doubtful; see the notes after them."], "band_gap_eV": {"HSE06": 6.46, "DD-r²SCAN": 7.68, "HISS": 7.42, "r²SCAN": 5.24}, "level_above_valence_band_eV": {"HSE06": 3.76, "DD-r²SCAN": 4.49, "HISS": 4.48, "r²SCAN": 2.68}, "distance_between_the_minima_u½Å": {"HSE06": 6.16, "DD-r²SCAN": 6.25, "HISS": 6.3, "r²SCAN": 5.73}, "longest_move_of_an_atom_Å": {"HSE06": 0.73, "DD-r²SCAN": 0.75, "HISS": 0.75, "r²SCAN": 0.67}, "part_of_each_relaxation_energy_from_ions_beyond_the_cell_eV": 0.29, "states": [{"charge": -1, "net_spin_μB": 1, "structure_in_HSE06": "One O lies between the sites, with 1 O at 1.30 Å. A 4-fold site of Si is empty, 1.13 Å from the O. A 3-fold site of O is empty, 1.39 Å from the O. The two empty sites are 1.62 Å apart.", "relaxation_energy_eV": {"HSE06": 2.17, "DD-r²SCAN": 2.33, "HISS": 2.4, "r²SCAN": 1.8}, "phonon_energy_meV": {"HSE06": 23, "DD-r²SCAN": 24, "HISS": 24, "r²SCAN": 23}, "Huang_Rhys_factor": {"HSE06": 84.0, "DD-r²SCAN": 89.0, "HISS": 91.0, "r²SCAN": 69.0}}, {"charge": -2, "net_spin_μB": 0, "structure_in_HSE06": "A 4-fold site of Si is empty. Of the host's other atoms, these have drawn together: O–O from 2.75 to 1.46 Å.", "relaxation_energy_eV": {"HSE06": 1.73, "DD-r²SCAN": 1.81, "HISS": 1.84, "r²SCAN": 1.69}, "phonon_energy_meV": {"HSE06": 29, "DD-r²SCAN": 29, "HISS": 29, "r²SCAN": 29}, "Huang_Rhys_factor": {"HSE06": 52.0, "DD-r²SCAN": 55.0, "HISS": 56.0, "r²SCAN": 51.0}}], "electron_capture": {"reaction": "v_Si(-1) + e⁻ → v_Si(-2)", "centre": "repulsive", "energy_released_eV": {"HSE06": 2.7, "DD-r²SCAN": 3.19, "HISS": 2.93, "r²SCAN": 2.56}, "Marcus's_barrier_eV": {"HSE06": 0.07, "DD-r²SCAN": 0.15, "HISS": 0.08, "r²SCAN": 0.09}, "emitted_light_eV": {"HSE06": 0.97, "DD-r²SCAN": 1.38, "HISS": 1.1, "r²SCAN": 0.87}, "its_width_at_0_K_eV": {"HSE06": 0.48, "DD-r²SCAN": 0.48, "HISS": 0.48, "r²SCAN": 0.48}, "absorbed_light_that_frees_the_carrier_eV": {"HSE06": 4.87, "DD-r²SCAN": 5.52, "HISS": 5.34, "r²SCAN": 4.36}, "doubts_on_the_cross_section": "With the coupling at v_Si(-1) instead, HSE06 gives 4.9e-23 cm². A point charge overstates the repulsion of so heavy or weakly screened a carrier.", "direct_multiphonon_cross_section_at_300_K_cm²": {"HSE06": 5.3e-20, "DD-r²SCAN": 2e-22, "HISS": 1.3e-20, "r²SCAN": 1.7e-19}, "its_range_among_the_hybrids_in_decades": 2.4, "in_HSE06": {"coupling_eV_per_u½Å": 0.052, "coupling_taken_at": "v_Si(-2)", "Sommerfeld_factor_at_300_K": 7.6e-05, "coefficient_at_300_K_cm³_per_s": 3e-13, "cross_section_cm²": {"150 K": 1.2e-21, "450 K": 4.8e-19}, "its_activation_energy_near_300_K_eV": 0.14}}, "hole_capture": {"reaction": "v_Si(-2) + h⁺ → v_Si(-1)", "centre": "attractive", "energy_released_eV": {"HSE06": 3.76, "DD-r²SCAN": 4.49, "HISS": 4.48, "r²SCAN": 2.68}, "barrier_rests_on_an_extended_curve_in": "HSE06 and DD-r²SCAN", "Marcus's_barrier_eV": {"HSE06": 0.42, "DD-r²SCAN": 0.71, "HISS": 0.66, "r²SCAN": 0.12}, "emitted_light_eV": {"HSE06": 1.59, "DD-r²SCAN": 2.16, "HISS": 2.08, "r²SCAN": 0.87}, "its_width_at_0_K_eV": {"HSE06": 0.53, "DD-r²SCAN": 0.54, "HISS": 0.55, "r²SCAN": 0.48}, "absorbed_light_that_frees_the_carrier_eV": {"HSE06": 5.49, "DD-r²SCAN": 6.3, "HISS": 6.32, "r²SCAN": 4.37}, "doubts_on_the_cross_section": "An attractive centre often captures much faster through its hydrogen-like states.", "direct_multiphonon_cross_section_at_300_K_cm²": {"HSE06": 3.4e-21, "DD-r²SCAN": "under 1e-24", "HISS": 1.8e-24, "r²SCAN": 2.1e-17}, "in_HSE06": {"coupling_eV_per_u½Å": 0.0011, "coupling_taken_at": "v_Si(-1)", "Sommerfeld_factor_at_300_K": 39.0, "coefficient_at_300_K_cm³_per_s": 2e-14, "cross_section_cm²": {"150 K": 1.8e-21, "450 K": 9.7e-21}, "its_activation_energy_near_300_K_eV": 0.05}}, "agreement_between_methods": {"the_level_lies": {"in the gap's upper half": "HSE06, DD-r²SCAN, HISS and r²SCAN"}, "the_lower_barrier_on_the_curves_is": {"the electron's": "HSE06, DD-r²SCAN, HISS and r²SCAN"}, "the_electron's_capture_is": {"inverted": "HSE06, DD-r²SCAN, HISS and r²SCAN"}, "the_hole's_capture_is": {"inverted": "HSE06, DD-r²SCAN, HISS and r²SCAN"}, "range_of_λ_among_the_hybrids_as_percent_of_its_mean": 8}, "atoms_in_HSE06": {"orbital_that_takes_the_carrier": "By Löwdin's projections at x = 0.43 and one k-point, which can make like atoms differ, it has 56% on O1 (mostly p) and 25% on O2 (mostly p), and 0% on the half of the atoms that is furthest from the defect.", "bonds_and_near_distances_that_change_most_Å_from_-1_to_-2": ["Zr1–O1 3.159 → 2.227", "O1–Zr2 3.184 → 2.621", "Zr3–O2 2.323 → 2.651", "Zr2–O9 2.309 → 2.498", "Zr1–O8 2.186 → 2.373", "O2–O1 1.297 → 1.464", "O4–O2 3.076 → 2.933", "O3–O2 2.576 → 2.673", "O4–O3 3.163 → 3.095"], "columns": "atom | place at x = 0, in Å from the defect's middle | move to x = 1, in Å | moments at x = 0 and 1, in μB | Bader charges likewise", "nearest_atoms": ["O1 | 0.56 0.10 0.31 | -0.20 0.43 -0.55 | 0.63 0.00 | -0.23 -0.71", "O2 | 0.98 -0.43 1.42 | -0.05 0.39 -0.43 | 0.28 0.00 | -0.55 -0.70", "O3 | -1.57 -0.68 1.66 | -0.02 0.02 -0.04 | 0.00 0.00 | -1.20 -1.19", "O4 | -0.29 -1.92 -0.95 | 0.02 -0.07 0.11 | 0.03 0.00 | -1.20 -1.19", "Zr1 | -0.27 2.80 -1.09 | 0.08 -0.25 0.10 | 0.00 0.00 | 2.78 2.77", "O5 | -0.27 1.41 -2.83 | 0.02 -0.04 -0.02 | 0.00 0.00 | -1.55 -1.54", "Zr2 | -0.27 -0.87 -2.61 | 0.04 0.03 0.21 | 0.00 0.00 | 2.76 2.77", "O6 | 3.15 0.57 -0.03 | 0.06 0.04 -0.08 | 0.00 0.00 | -1.52 -1.52", "O7 | 0.94 2.70 0.78 | 0.06 0.12 0.10 | 0.02 0.00 | -1.52 -1.52", "Zr3 | -0.42 -0.65 3.27 | -0.03 0.04 -0.09 | 0.01 0.00 | 2.78 2.77", "Zr4 | 3.12 -0.66 1.88 | -0.17 0.08 -0.14 | 0.01 0.00 | 2.78 2.77", "O8 | -0.27 3.85 -3.01 | 0.01 -0.04 0.01 | 0.00 0.00 | -1.52 -1.53", "O9 | -1.50 -0.69 -4.55 | -0.01 0.01 0.02 | 0.00 0.00 | -1.54 -1.54"]}, "curves_in_HSE06": {"columns": "x | Q in u½Å | the cell's energy in eV above its own minimum, of v_Si(-1) | of v_Si(-2). Brackets mark a point that the curve leaves out, as one charge's electrons are changing their state there or before it, and a dash one that wasn't obtained.", "points": ["-0.91 | -5.61 | 2.619 | 5.486", "-0.69 | -4.25 | 1.420 | 4.019", "-0.47 | -2.90 | 0.624 | 2.923", "-0.25 | -1.53 | 0.162 | 2.100", "0.00 | 0.00 | 0.000 | 1.437", "0.14 | 0.88 | 0.048 | 1.134", "0.29 | 1.76 | 0.182 | 0.868", "0.43 | 2.64 | 0.393 | 0.625", "0.57 | 3.52 | 0.671 | 0.404", "0.71 | 4.40 | 1.012 | 0.209", "0.86 | 5.28 | 1.417 | 0.062", "1.00 | 6.16 | 1.879 | 0.000", "1.22 | 7.55 | 2.764 | 0.246", "1.34 | 8.24 | (3.408) | 0.645", "1.46 | 9.02 | – | 1.456", "1.58 | 9.73 | – | 2.663"]}, "host_crystal": {"primitive_cell_Å": ["3.3114 3.3114 2.9940", "-3.3114 -3.3114 2.9940", "3.3114 -3.3114 -2.9940"], "supercell_matrix": [[-3, -2, -2], [2, 0, -1], [0, -1, 2]], "nearest_image_Å": 13.8, "means_over_directions_in_r²SCAN": {"optical_permittivity": 3.89, "static_permittivity": 12.4, "mean_longitudinal_optical_phonon_meV": 97}, "masses_of_one_band_and_valley_in_HSE06": {"electron": {"density_of_states": 4.3, "harmonic_mean": 3.1}, "hole": {"density_of_states": 3.8, "harmonic_mean": 2.2}}}, "notes_on_the_results": {"notes_with_values_in_HSE06_unless_they_name_another_method": ["This v_Si(-2) lies 0.48 eV above the lowest that was found at that charge, and so is metastable. The level between the two charges' lowest states is at 3.28 eV from the valence band's edge.", "v_Si(-2) is never the lowest charge (a negative U), by at least 0.35 eV: -1 and -4 are equal at 2.93 eV from the valence band's edge.", "In HSE06, DD-r²SCAN, HISS and r²SCAN an atom moves by over 0.6 Å, so one straight vibration describes the change only roughly."]}, "run_times": ["HSE06 relaxation and search for lower electronic states in our DFT code, 4 runs (179 atoms): 26 to 35 s each on one H100.", "HSE06 in our DFT code: both charges' relaxations, the points of both curves, and the searches for lower electronic states (179 atoms): 283 s on one H100.", "HSE06 relaxation of the perfect supercell, and band edges in the primitive cell, in our DFT code (180 atoms): 14 s on one H100.", "HSE06 electron–phonon couplings with the band edges in our DFT code (179 atoms): 225 s on one H100.", "DD-r²SCAN in our DFT code: both charges' relaxations, the points of both curves, and the searches for lower electronic states (179 atoms): 361 s on one H100.", "DD-r²SCAN relaxation of the perfect supercell, and band edges in the primitive cell, in our DFT code (180 atoms): 16 s on one H100.", "HISS in our DFT code: both charges' relaxations, the points of both curves, and the searches for lower electronic states (179 atoms): 337 s on one H100.", "HISS relaxation of the perfect supercell, and band edges in the primitive cell, in our DFT code (180 atoms): 27 s on one H100.", "r²SCAN in our DFT code: both charges' relaxations, the points of both curves, and the searches for lower electronic states (179 atoms): 1,263 s on 32 vCPUs (Intel Xeon).", "r²SCAN relaxation of the perfect supercell, and band edges in the primitive cell, in our DFT code (180 atoms): 18 s on 32 vCPUs (AMD EPYC)."]}